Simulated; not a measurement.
{"formula": "BaPt3Ge3", "space_group": "Pm-3n", "property": "relaxed structure and formation energy", "method": {"name": "r²SCAN", "program": "our DFT code", "known_error": "On alloys and other crystals with few anions or none in our tests, it missed measured formation enthalpies by 0.05 eV per atom and volumes by 1.5% on average. Its competing phases and elements may have used any of our builds. Put on one zero, their energies agreed within 0.13 meV per atom in nine of ten, but about one magnetic run in fifty ended in another state."}, "notes": ["A learned potential took the relaxation's first steps, and DFT finished it. No distortion of lower symmetry was looked for, except any that an order of spins or orbitals brings, so the crystal may be unstable against one.", "The values with spin–orbit coupling rest on a further run, with no atom moved. All the others leave it out. In our tests on six compounds, our DFT code and VASP differed by 0.01 eV per atom on average in the coupling's effect on the formation energy.", "The hull is built from a list of measured and predicted phases of these elements, in the same method. Most of those were relaxed by a learned potential and then loosely by DFT, which in a few left the potential's cell as it was.", "In our tests the cohesive energies of 22 transition metals missed by 0.4 eV per atom on average, and a compound carries its elements' errors in proportion.", "The states at the Fermi level are averaged over about 0.1 eV.", "The formation energy is relative to bcc Ba, fcc Pt and diamond Ge.", "Our list of phases has no other structure of this formula, so none was compared."], "values": {"formation_energy_eV_per_atom": -0.641, "energy_above_hull_meV_per_atom": 101, "cohesive_energy_eV_per_atom": 5.03, "band_gap_eV": 0.0, "states_at_fermi_level_per_eV_per_atom": 0.48, "unenhanced_sommerfeld_coefficient_mJ_per_K2_per_mol_of_atoms": 1.13, "density_g_per_cm3": 9.6, "volume_Å3_per_atom": 23.23, "magnetic_order": "none", "formation_energy_with_spin_orbit_eV_per_atom": -0.615, "band_gap_with_spin_orbit_eV": 0.0, "states_at_fermi_level_with_spin_orbit_per_eV_per_atom": 0.49, "dimensions_of_bonding": 3, "is_polar": false, "nearest_neighbours_Å": {"Pt–Ge": 2.43, "Ba–Pt": 3.84}, "neighbours": {"Ba": "12 Pt at 3.84 Å and 12 Ge at 3.84 Å", "Pt": "4 Ge at 2.43 Å, 2 Pt at 3.44 Å and 4 Ba at 3.84 Å", "Ge": "4 Pt at 2.43 Å, 2 Ge at 3.44 Å and 4 Ba at 3.84 Å"}, "lowest_mixture_of_other_formulas": [{"formula": "BaPt2Ge2", "space_group": "C2/c", "share_of_atoms": 0.714, "formation_energy_eV_per_atom": -0.85, "structure_is_from": "OQMD"}, {"formula": "PtGe", "space_group": "Pnma", "share_of_atoms": 0.286, "formation_energy_eV_per_atom": -0.471, "structure_is_from": "the Materials Project"}], "energy_above_that_mixture_meV_per_atom": 101}, "structure": {"cell": {"a": 6.877}, "sites": [["Ba", "2a", 0, 0, 0], ["Pt", "6c", 0.25, 0, 0.5], ["Ge", "6d", 0.25, 0.5, 0]], "relaxed_in": "r²SCAN", "before_relaxation": {"source": "a calculated one from the Alexandria database", "space_group": "Pm-3n", "cell": {"a": 6.945}, "sites": [["Ba", "2a", 0, 0, 0], ["Pt", "6c", 0.25, 0, 0.5], ["Ge", "6d", 0.25, 0.5, 0]]}}, "notes_on_the_results": {"notes": ["No lower state came from starting with parallel or opposed spins."]}, "run_times": {"relaxation_and_ground_state": ["The learned potential PET-MAD, first guess at the structure, which DFT may not use (14 atoms): 14 s on 4 vCPUs (AMD EPYC).", "Our DFT code, r²SCAN single point, 10 runs (14 atoms): from 9 s (108 k-points, light settings) to 49 s (5×5×5 k-mesh, spin-polarised, light settings) on 4 vCPUs (Intel Xeon), summing to 4.9 min.", "Our DFT code, r²SCAN single point, 3 runs (28 atoms, spin-polarised, light settings): from 20 s (4×4×4 k-mesh) to 39 s (54 k-points) on 16 vCPUs (Intel Xeon), summing to 86 s.", "Our DFT code, r²SCAN relaxation (14 atoms, 128 k-points, 4 steps): 11 s on 16 vCPUs (Intel Xeon).", "Our DFT code, r²SCAN single point with band energies (14 atoms, 128 k-points, bands at 48 k-points): 17 s on 16 vCPUs (Intel Xeon).", "Our DFT code, r²SCAN single point with density of states (14 atoms, 54 k-points, 432-point k-mesh for the density of states): 27 s on 4 vCPUs (Intel Xeon).", "Our DFT code, r²SCAN+SOC single point with density of states (14 atoms, 54 k-points, 432-point k-mesh for the density of states): 28 s on 16 vCPUs (Intel Xeon).", "Together these used 60 vCPU-minutes."]}}